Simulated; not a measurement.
{"film": "amorphous In–Zn oxide (In:Zn = 5:1)", "defect": "two H in an oxygen vacancy", "series": "Pairs of H in oxygen vacancies in amorphous In–Zn oxide (In:Zn = 5:1), from site to site", "method": "Plane-wave PAW DFT in our DFT code, at the one k-point (¼, ¼, ¼) and at the film's own fixed lattice. r²SCAN found the structures, with the middle of a smooth cutoff at 330 eV in the searches and then at 540 eV. HSE06, DD-PBE0 and HISS are single points at those structures, at 510 eV. DD-PBE0 has 1/ε∞ = 0.244 of exact exchange, by the film's calculated ε∞, and HISS is a double range-separated hybrid. An even number of electrons was relaxed without spin, and then tested for a lower magnetic state in r²SCAN, but in the hybrids only at saddles with a narrow gap. \"HSE06, relaxed\" is no single point, but has each structure converged again in HSE06. At each charge DFT relaxed starting structures about the site, and for a full shell that stayed there a learned potential proposed more. The lowest form at the site was taken, which needn't be the lowest in the cell. Where hops were searched, it then settled, step by step, into any lower minimum that it reaches with its electrons kept, either over less than 0.2 eV or, if that minimum is no hop away, by a way no higher than its lowest hop. Values are for the settled form unless they say otherwise. At charge 0 only forms with both H on metals were searched, and others may lie lower. At +2, which was searched less widely, the pair is H₂, or one H on metal with a hydroxyl near it. A formation energy has the Fermi level at the conduction edge, counts O from ½O₂ and H from ½H₂ at rest, and has Kumagai and Oba's correction for a charge's images. A level (q/q′) is the Fermi level at which those charges tie. Levels are counted from the same method's conduction edge in the perfect cell, with its atoms at rest, so a negative one is in the gap and a positive one in the band. That edge is at Γ, from a 2×2×2 mesh. Electrons that spread over more than a quarter of the atoms are the band's, and give no value. Atoms' shares and charges, lengths and harmonic wavenumbers are r²SCAN's. A free energy adds the ideal gas and three modes for each atom that comes or goes, and no other change in the film's vibrations or edges. To see whether the glass itself had relaxed, each full shell's form was undone, with any missing O put back in the best of up to 25 holes. A form one hop away wasn't, and may include such a gain. It's the end of one of the lowest few hops, and others may end lower. In, Ga and Zn count as bonded to O within 2.65, 2.35 and 2.5 Å, and to H within 2.45, 2.2 and 2.25. A bond to O is broken or made if it passes that by 0.15 Å on both sides. Coordinates are in Å from the O, the vacant site, the H or the middle of two H.", "film's_making": "The film is modelled by 7 cubic, periodic and stoichiometric cells of 174 atoms, with no surface and no hydrogen of their own. A learned potential cooled each from a melt, at 30 K/ps from 1,900 to 700 K, at no pressure. Most compositions were cooled more slowly, but those like this one then tend to crystallise. 1 more of this film's cells was dropped for beginning to crystallise. r²SCAN relaxed the cells to zero pressure, though a cube keeps a shear stress of about 1 GPa, and aged them: it put a vacancy (neutral, and +2) or a proton at each O, or a hydride beside each metal atom, relaxed, undid that and relaxed again, and kept any form that was over 0.04 eV lower with no O–O or metal–metal bond. A wider search can still find lower ones. A sputtered or ALD film isn't made so, and its structure may differ.", "known_errors": "At 34 sites r²SCAN's search was repeated with twice the effort and another seed. Of their 60 forms, 49 kept their energy within 0.05 eV. Seven came out lower, by up to 0.4 eV (about 30% of r²SCAN's gap), and four higher, by up to 0.75. Forms in five compositions were relaxed again in cells eight times as large, in r²SCAN at the lower cutoff and with no new search. Some bare vacancies then gave their electrons to the band, and fell by 0.4 to 1.5 eV (30% of r²SCAN's gap or more), so the small cell can hold forms that a film wouldn't. They were all three neutral ones whose filled level lay within 0.3 eV of the conduction edge, three of 13 from there to 0.7, and seven of nine at +1 within 0.6, but none of 13 deeper forms. With electrons kept at the defect, 39 levels moved by 0.05 eV (root mean square; 4% of that gap), and 81 formation energies by 0.06, but 20 others, in which more than five atoms move over 0.5 Å, by 0.18 (15%). At the same structures, 16 r²SCAN levels differed in VASP by 0.04 eV, and 40 formation energies by 0.07 (root mean squares; 3 and 5% of the gap). From each method's conduction edge, 29 levels lay on average 0.57 eV higher in r²SCAN than in the RPA with G₀W₀'s edge, and 0.40 higher in HSE06 (19 and 14% of G₀W₀'s gap). DD-PBE0's and HISS's differed from the RPA's by 2 and 5% of it (root mean squares), though their gaps are 17% wider.", "lab_check": "We found no measured thermodynamic level or formation energy of this defect in an amorphous film, so those and their trends with composition are unchecked. HSE06's gap of amorphous InGaZnO₄ is 21% under measured ones, and DD-PBE0's and HISS's are 8 to 9% over.", "cell": {"atoms": "In60 Zn12 O102", "side_Å": 13.25, "film's_density_g/cm³": 6.63}, "site": "cell 4, site 76 (In3), an O that was chosen at random, apart from its cell's others", "that_O_in_the_perfect_film": {"its_metals_(and_how_many_O_each_has)": "In at 2.04 Å (5 O), In at 2.11 Å (6 O), In at 2.15 Å (6 O)", "Bader_charge_e": -1.28, "electron's_potential_energy_over_the_mean_at_O_eV": 0.48, "atoms_within_3.5_Å_xyz": "O 0.00 0.00 0.00; In 1.77 -1.02 0.03; In -1.51 -0.92 -1.15; In -0.10 1.34 1.68; O -1.57 -0.17 2.38; Zn -0.80 -1.96 1.96; O 1.45 2.39 0.85; O -1.31 -2.65 -0.03; O 0.15 -1.12 -2.78; O -1.80 0.84 -2.26; O 1.01 -2.58 1.31; O -1.91 2.31 0.75; O 1.69 0.40 2.72; O 2.71 -0.05 -1.83; In -1.52 2.71 -1.24"}, "cell's_gap_eV": {"r²SCAN": 0.75, "HSE06": 1.75, "DD-PBE0": 2.38, "HISS": 2.64, "HSE06, relaxed": 1.83}, "calculated_static_permittivity_in_the_correction": 15.4, "charges": [{"charge": "+2", "starting_structures": "31", "hydrogen_is": "one H on metal and a hydroxyl", "hydrogen": [{"nearest_O_Å": 2.653, "its_metals": "In at 1.78 Å (4 O), In at 2.29 Å (5 O)", "other_H_Å": 2.647, "Bader_charge_e": -0.41}, {"nearest_O_Å": 0.971, "next_O_Å": 2.27, "between_those_O_Å": 3.23, "nearest_O's_metals": "In at 2.24 Å (6 O), In at 2.42 Å (5 O), In at 2.51 Å (5 O)", "other_H_Å": 2.647, "Bader_charge_e": 0.55}], "from_the_chosen_site_Å": 1.49, "film's_change": {"furthest_move": "O by 0.79 Å", "move_over_0.5_Å": "1 O and 1 In", "bonds_broken": "1 In–O", "bonds_made": "1 In–O and 1 Zn–O"}, "atoms_within_3.5_Å_xyz": "H -0.66 0.26 -1.12; H 0.66 -0.26 1.12; In 0.80 -0.73 -1.38; O 0.76 0.55 1.65; In -1.02 1.77 0.56; O 0.06 -2.21 0.13; Zn -1.79 -1.69 0.70; O 0.62 2.47 -0.41; O -2.33 0.16 1.13; O 2.62 -0.25 -0.32; In 2.44 1.82 0.28; O -2.26 -2.23 -1.26; O -0.39 -1.95 2.85", "H's_wavenumbers_cm⁻¹": [3635, 1538, 1031, 678, 636, 613], "formation_energy_eV": {"r²SCAN": 1.19, "HSE06": 1.15, "DD-PBE0": 1.72, "HISS": 2.05, "HSE06, relaxed": 1.24}, "of_which_the_images'_correction_in_r²SCAN_eV": 0.36, "to_add_for_a_free_energy_eV": {"for its O, against 0.2 bar of O₂": {"100 °C": -0.39}, "for its H, against 0.05 bar of H₂": {"100 °C": 0.73}, "note": "Those two gases can't be in equilibrium together. In H₂, water sets a far lower potential for O, which wasn't calculated."}}, {"charge": "+1", "starting_structures": "2, of which 2 gave electrons to the conduction band", "no_form": "r²SCAN found none here, and the hybrids weren't tried."}, {"charge": "0", "starting_structures": "38", "hydrogen_is": "two H on metals", "hydrogen": [{"nearest_O_Å": 2.663, "its_metals": "In at 1.75 Å (4 O), In at 2.38 Å (5 O)", "other_H_Å": 2.521, "Bader_charge_e": -0.41}, {"nearest_O_Å": 2.444, "its_metals": "In at 1.80 Å (5 O), In at 2.00 Å (5 O)", "other_H_Å": 2.521, "Bader_charge_e": -0.43}], "from_the_chosen_site_Å": 0.99, "film's_change": {"furthest_move": "O by 1.15 Å", "move_over_0.5_Å": "2 O", "bonds_broken": "2 In–O", "bonds_made": "1 In–O and 1 Zn–O"}, "H's_wavenumbers_cm⁻¹": [1672, 1650, 830, 674, 592, 579], "formation_energy_eV": {"r²SCAN": 4.22, "HSE06": 4.0, "DD-PBE0": 4.0, "HISS": 4.2, "HSE06, relaxed": 4.0}, "a_lower_form_one_hop_away": {"hop": "H moves among the metals", "barrier_in_r²SCAN_eV": 0.55, "formation_energy_eV": {"r²SCAN": 3.67, "HSE06": 3.32, "DD-PBE0": 3.32, "HISS": 3.38, "HSE06, relaxed": 3.33}}, "to_add_for_a_free_energy_eV": {"for its O, against 0.2 bar of O₂": {"100 °C": -0.39}, "for its H, against 0.05 bar of H₂": {"100 °C": 0.6}, "note": "Those two gases can't be in equilibrium together. In H₂, water sets a far lower potential for O, which wasn't calculated."}}], "level_(+2/0)_from_the_conduction_edge_eV": {"r²SCAN": 1.51, "HSE06": 1.42, "DD-PBE0": 1.14, "HISS": 1.08, "HSE06, relaxed": 1.38}, "that_level_with_the_lower_forms_one_hop_away_eV": {"r²SCAN": 1.24, "HSE06": 1.08, "DD-PBE0": 0.8, "HISS": 0.67, "HSE06, relaxed": 1.05}, "stable_charge_at_the_conduction_edge,_before_any_hop": {"r²SCAN": "+2", "HSE06": "+2", "DD-PBE0": "+2", "HISS": "+2", "HSE06, relaxed": "+2"}, "those_methods_agree_on_it": true, "formation_energy_of_this_site's_vacancy_with_no_H,_before_any_settling_elsewhere,_by_charge_eV": {"+2": {"r²SCAN": 2.37, "HSE06": 2.49, "DD-PBE0": 3.06, "HISS": 3.66, "HSE06, relaxed": 2.56}, "0": {"r²SCAN": 3.41, "HSE06": 3.05, "DD-PBE0": 3.06, "HISS": 3.43, "HSE06, relaxed": 3.06}}, "energy_of_filling_it_from_H₂,_for_each_H,_with_electrons_at_the_conduction_edge_eV": {"from charge 0 to 0": {"r²SCAN": 0.4, "HSE06": 0.47, "DD-PBE0": 0.47, "HISS": 0.39, "HSE06, relaxed": 0.47}, "from charge +2 to 0": {"r²SCAN": 0.93, "HSE06": 0.76, "DD-PBE0": 0.47, "HISS": 0.27, "HSE06, relaxed": 0.72}}, "note_on_the_runs": "A run of rough relaxations has up to four, with the time of all and the steps of the longest.", "run_times": ["rough r²SCAN relaxations of a search, in our DFT code, 23 runs (174 to 175 atoms): 53 to 551 s each on 8 vCPUs (AMD EPYC).", "relaxations with a learned potential, and not DFT, 2 runs (175 atoms): 7 s each on one shared H100.", "r²SCAN relaxation and single point, in our DFT code, 2 runs (175 atoms): 167 to 268 s each on 8 vCPUs (AMD EPYC).", "single points in HSE06, DD-PBE0, HISS, with the search for lower states, in our DFT code, 3 runs (174 to 175 atoms): 38 to 54 s each on one H200.", "HSE06 relaxation and single point, in our DFT code, 3 runs (174 to 175 atoms): 21 to 27 s each on one H200.", "r²SCAN force constants by finite differences, in our DFT code, 3 runs (174 to 175 atoms): 222 to 584 s each on 8 vCPUs (AMD EPYC).", "the molecule O₂ in each method, in our DFT code (2 atoms): 76 s on one H200.", "the molecule H₂ in each method, in our DFT code (2 atoms): 63 s on one H200.", "rough r²SCAN relaxations of a search, in our DFT code (174 atoms): 12 s on one H200.", "r²SCAN relaxation and single point, in our DFT code (174 atoms): 16 s on one H200.", "single points in r²SCAN, HSE06, DD-PBE0, HISS, with the search for lower states, in our DFT code (174 atoms): 130 s on one H200.", "single points in HSE06, with the search for lower states, in our DFT code (174 atoms): 44 s on one H200."]}